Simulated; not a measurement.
{"formula": "SrNb(PO4)2", "space_group": "C2/m", "property": "magnetic ground state among collinear orders", "method": {"name": "r²SCAN", "program": "dft", "known_error": "On insulators without a U in our tests, it told rightly whether a magnet has a net moment or is an antiferromagnet in 124 of 135, missed measured ordered moments by 0.4 μB on average, and gave an order to 9 of 22 that really have none. Its competing phases and elements may have used any of our builds. Put on one zero, their energies agreed within 0.13 meV per atom in nine of ten, but about one magnetic run in fifty ended in another state."}, "notes": ["The moments are spins alone, and a site's is that within a sphere whose radius is about 0.4 of its atom's shortest bond. That holds only a third to three quarters of a 4d or 5d ion's spin."], "caution": "Some of these results are doubtful; see the notes after them.", "structure": {"cell": {"a": 8.215, "b": 5.306, "c": 7.538, "beta": 93.9}, "sites": [["Sr", "2a", 0, 0, 0], ["Nb", "2c", 0, 0, 0.5], ["P", "4i", 0.3657, 0, 0.7268], ["O", "4i", 0.2335, 0, 0.5691], ["O", "4i", 0.2978, 0, 0.9069], ["O", "8j", 0.0307, 0.2596, 0.2953]], "relaxed_in": "r²SCAN", "starting_structure": "a calculated one from the Alexandria database"}, "values": {"magnetic_order": "antiferromagnetic", "kind_of_order_is_decided_in_this_method": false, "net_moment_μB_per_formula_unit": 0.0, "site_moments_μB": {"Nb": [0.46, -0.46]}, "list_of_orders": [{"order": "spins opposed in none of the Nb–Nb pairs at 5.20 Å, none at 5.22 Å and all at 7.01 Å", "energy_meV_per_magnetic_atom": 0.0}, {"order": "parallel spins", "energy_meV_per_magnetic_atom": 0}, {"order": "the ground state's order (spins opposed in all of the Nb–Nb pairs at 5.20 Å, half at 5.22 Å and all at 7.01 Å)", "energy_meV_per_magnetic_atom": 2.4}, {"order": "spins opposed in none of the Nb–Nb pairs at 5.20 Å, all at 5.22 Å and none at 7.01 Å", "energy_meV_per_magnetic_atom": 2.5}]}, "ground_state": {"method": "r²SCAN", "program": "dft", "energy_above_hull_meV_per_atom": 33}, "notes_on_the_results": {"notes": ["By their coarse meshes of k-points, the list's energies can be several meV off.", "The crystal's relaxation began in space group P-3m1 with 12 atoms in the primitive cell, and didn't keep that symmetry.", "The magnetic order is undecided, since the states that were compared may fill their orbitals differently. The values are for the one that ends lowest. Spins are opposed in half of the Nb–Nb pairs at 4.89 Å and in all at 5.31 Å. The spins form alternating (1 1 −1) layers, 3.9 Å apart.", "This is the lowest state found from 12 collinear starts. The list's distances and energies, per Nb, are from rougher runs with fewer k-points, on one structure from earlier in the search, far from the final one. With the two compared states relaxed and with the full k-points, this state lies 522 meV per Nb below parallel spins. The order that is lowest in the list has no final run to set against this one, so the pattern of the opposed spins is in doubt. The list leaves out further states, from +5.9 up. In the list, the states at 0.0 and 0 are metals.", "This order ends lower than in the list, after a relaxation that strains the crystal by up to 10.0% and shifts atoms by up to 0.96 Å.", "A start with parallel spins that is relaxed from this order's structure ends 9.9 meV per Nb above it. So the larger difference holds a change of structure, and isn't only a coupling of the spins.", "The starting structure's symmetry leaves electrons in a partly filled degenerate level, so strains that split it were tried too, and led to this state. Parallel spins weren't found with it split alike, so the difference between the two isn't a coupling of spins alone.", "Without a U, the gap in r²SCAN of a compound with moments on an open d shell can be several times too narrow."]}}